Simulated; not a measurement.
{"formula": "Au6In5", "space_group": "Cmmm", "property": "optical response and colour of a metal", "method": {"name": "r²SCAN", "program": "dft", "known_error": "In our tests on 21 metals, its reflectance near 633 nm missed the measured one by 4 percentage points in the median, but by 19 to 28 in copper, TiN and AuAl₂, and in an earlier test by 38 in VN."}, "notes": ["The spectrum is that of independent particles, without local fields or spin–orbit coupling. The free electrons' damping isn't calculated, but taken as 0.1 eV. The transitions between bands are smeared by 0.1 eV, and their lifetimes, which would smooth peaks and dips, are left out.", "A reflectance is a flat surface's at normal incidence, and the colour is that of its mirror reflection in daylight. They and ε are means over polarisations. The film is free-standing and has that mean ε, and the sunlight is AM1.5G. The sphere is far smaller than the wavelength, and a value for a range is a mean over photon energy.", "r²SCAN puts the filled d bands of Au too high, so any transitions from them begin too low, in a true metal by some tenths of an eV.", "The lowest plasmon is taken as the first energy at which ε₁ rises through zero with an ε₂ under 2, or under 5 if that zero is sharp. The strongest peak of energy loss can lie far higher. Over 8 eV ε₁ often grazes zero, so the plasmon can be many eV wide, and another zero could have counted. Its energy hasn't been tested against measurement."], "structure": {"cell": {"a": 4.246, "b": 29.947, "c": 3.678}, "sites": [["Au", "4i", 0, 0.0445, 0], ["Au", "4i", 0, 0.3938, 0], ["Au", "4j", 0, 0.2165, 0.5], ["In", "2c", 0.5, 0, 0.5], ["In", "4i", 0, 0.3012, 0], ["In", "4j", 0, 0.1222, 0.5]], "relaxed_in": "r²SCAN", "starting_structure": "a calculated one from the Alexandria database"}, "values": {"unscreened_plasma_energy_of_free_electrons_eV": 6.27, "least_unscreened_plasma_energy_over_polarisations_eV": 5.34, "polarisation_of_plasmon_and_onset": "along a", "lowest_plasmon_eV": 10.36, "interband_onset_eV": null, "reflectance_percent": {"450 nm": 77, "550 nm": 79, "633 nm": 82, "650 nm": 83}, "permittivity_at_633_nm": {"ε1": -25, "ε2": 16}, "interband_ε2": {"0.5 eV": 149, "0.75 eV": 86, "1 eV": 68, "1.25 eV": 44, "1.5 eV": 31, "2 eV": 14, "3 eV": 6.2, "5 eV": 3.8}, "plasmonic_quality_−ε1/ε2_at_633_nm": 1.6, "colour_CIELAB": {"L*": 91, "a*": 2, "b*": 2, "C*": 2}, "sunlight_absorbed_by_an_opaque_piece_percent": 18, "daylight_through_a_10_nm_film_percent": 22, "width_of_hyperbolic_range_eV": 0.0, "absorption_of_a_small_sphere_in_water_um2_per_um3": {"400 to 700 nm": 11, "700 to 1350 nm": 1.8}, "mean_interband_ε2_from_800_to_2500_nm": 69}, "ground_state": {"method": "r²SCAN", "program": "dft", "energy_above_hull_meV_per_atom": 45, "magnetic_order": "none"}, "notes_on_the_results": {"notes": ["The free electrons' plasma energy is 6.27 eV (7.0 along a, 5.3 along b and 6.4 along c). The plasmon is given for light polarised along a, where the crystal conducts best. With the transitions between bands, the lowest plasmon lies at 10.36 eV, where that polarisation's ε₁ rises through zero and ε₂, with the free electrons' part, is 1.5.", "For light polarised along a, the ε₂ of the transitions between bands is already over 1 at 0.3 eV, the lowest energy that is looked at, so no onset is given. A clear window, in which it stays under 1 just above the plasmon, is looked for only where the plasmon lies under 5 eV.", "At 633 nm, depending on the polarisation, it reflects 83% along a, 81% along b and 83% along c, a contrast of 2 points.", "The absorption of a small sphere of it in water has no strong, clear peak between 0.5 and 5 eV, but rises to 128 μm² per μm³ by 5 eV. The sphere's plasmon needs ε₁ near −3.5 and a small ε₂."]}, "run_times": {"this_property": ["r²SCAN single point with independent-particle optics (11 atoms, 240 k-points, 162 bands, k·p interpolation between the k-points): 2.4 min on 4 vCPUs (AMD EPYC)."]}}